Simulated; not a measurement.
{"formula": "RbCeMgTe3", "space_group": "Cmcm", "property": "Bader charges", "method": {"name": "r²SCAN+rVV10, with Bader's analysis of the density", "program": "our DFT code", "known_error": "In our tests on over 100 crystals, our DFT code's and VASP's mean charges of an element differed by 0.01 e in the median, and by about 0.3 e at most, in perchlorates, where our DFT code's match a calculation with all the electrons."}, "notes": ["Sites are numbered by element in the order of the structure's list, and are given only where an element's atoms differ by 0.05 e or more.", "A Bader charge is not an oxidation state: in a salt it's usually smaller, and in an alloy it also counts how the atoms share the space.", "Our own script averages the atoms' charges, and gives any maximum of the density on a bond between two like atoms of a non-metal or metalloid to those atoms.", "The values leave out spin–orbit coupling.", "The remaining notes are on the crystal's structure and ground state.", "r²SCAN leaves the 4f electron of trivalent Ce at the Fermi level, which can make an insulator a metal. A partly filled 4f shell has several states in r²SCAN, and a calculation can end in one that is up to 0.1 eV per atom above the lowest.", "r²SCAN+rVV10 can choose the wrong magnetic order, or give one to a crystal that really has none."], "caution": "The crystal's structure or ground state is in some doubt; see the notes after the results.", "values": {"mean_charges_e": {"Rb": 0.81, "Ce": 1.71, "Mg": 1.59, "Te": -1.37}, "charges_of_unlike_sites_e": {"Te1": -1.44, "Te2": -1.33}, "mean_basin_volumes_Å3": {"Rb": 30.3, "Ce": 22.8, "Mg": 7.2, "Te": 54.4}}, "structure": {"cell": {"a": 4.629, "b": 15.857, "c": 12.187}, "sites": [["Rb", "4c", 0, 0.253, 0.25], ["Ce", "4a", 0, 0, 0], ["Mg", "4c", 0, 0.5367, 0.25], ["Te", "4c", 0, 0.9328, 0.25], ["Te", "8f", 0, 0.3683, 0.5603]], "relaxed_in": "r²SCAN+rVV10", "starting_structure": "a calculated one from the Open Quantum Materials Database"}, "ground_state": {"method": "r²SCAN+rVV10", "program": "our DFT code", "energy_above_hull_meV_per_atom": 11, "magnetic_order": "antiferromagnetic"}, "notes_on_the_results": {"notes": ["The remaining notes are on the crystal's structure and ground state.", "Beside the open 4f shell of trivalent Ce, the gap in r²SCAN+rVV10 usually opens at the 4f levels, and one of this size was typically a third of HSE06's in our tests."]}, "run_times": {"this_property": ["Our DFT code, r²SCAN+rVV10 single point with Bader charges (24 atoms, 48 k-points, spin-polarised): 3.0 min on 16 vCPUs (Intel Xeon)."]}}